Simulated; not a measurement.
{"formula": "TmAs", "space_group": "Fm-3m", "property": "relaxed structure and ground state", "method": {"name": "rev-vdW-DF2", "program": "VASP 6.6.1", "in_general": "The crystal is relaxed with density functional theory in VASP, a plane-wave PAW code, using rev-vdW-DF2, a nonlocal van der Waals functional, with spin. DFT starts from a learned potential's guess (PET-MAD or PET-OMat) where that lies near the starting structure, and from the starting structure too where the guess goes far. A few collinear magnetic orders are tried wherever a moment survives, and the relaxation keeps the starting symmetry unless such an order lowers it. All this is at 0 K, for perfectly ordered crystals, without zero-point energy, spin–orbit coupling or a Hubbard U. VASP gives the energies, forces and stresses, and our own optimiser moves the atoms and the cell, with the stress corrected for the finite cutoff.", "caveats": ["Holding 4f in the core can leave false steps in formation energy against La and Lu, which keep it in the valence. We haven't measured them in rev-vdW-DF2. A frozen 4f shell overstates the lanthanides' contraction. In our r²SCAN tests against measured cells, insulators' volumes were typically 2% too large with Pr or Nd and 1 to 2% too small with Dy to Tm, against 0.5% too large with Y, La or Lu.", "Our PAW files hold the 4f electrons of Tm in the core, as those of a trivalent ion, so its 4f moments and levels are left out unless a method treats that shell by name."]}, "notes": ["Tm is calculated as trivalent, with its 4f electrons held in the core, so their moment and levels are left out.", "Holding 4f in the core can leave false steps in formation energy against La and Lu, which keep it in the valence. We haven't measured them in rev-vdW-DF2. A frozen 4f shell overstates the lanthanides' contraction. In our r²SCAN tests against measured cells, insulators' volumes were typically 2% too large with Pr or Nd and 1 to 2% too small with Dy to Tm, against 0.5% too large with Y, La or Lu."], "values": {"volume_Å3_per_atom": 23.15, "density_g_per_cm3": 8.74, "formation_energy_eV_per_atom": -1.563, "band_gap_eV": 0.0, "magnetic_order_without_4f_moments": "none"}, "structure": {"cell": {"a": 5.7}, "sites": [["Tm", "4a", 0, 0, 0], ["As", "4b", 0.5, 0.5, 0.5]], "relaxed_in": "rev-vdW-DF2", "starting_structure": "a measured one from the Crystallography Open Database", "before_relaxation": {"space_group": "Fm-3m", "cell": {"a": 5.711}, "sites": [["Tm", "4a", 0, 0, 0], ["As", "4b", 0.5, 0.5, 0.5]]}}, "measured": ["Measured at an unlisted temperature: a = 5.711 Å (Wyckoff, Crystal Structures, volume 1, 1963; COD 9008750). The relaxed volume is 0.6% smaller."], "notes_on_the_results": {"notes": ["Relaxed TmAs: space group Fm-3m, 2 atoms in the primitive cell, 23.15 Å³ per atom, 8.74 g/cm³", "Neighbours: Tm has 6 As at 2.85 Å [TmAs₆ octahedron]. As has 6 Tm at 2.85 Å.", "Formation energy: −1.563 eV per atom, from hcp Tm (space group P6_3/mmc) and grey As (space group R-3m).", "Magnetism: no moments. No lower state came from starting with parallel spins. Tm's 4f moment is left out, since its 4f electrons are held in the core.", "Band gap (rev-vdW-DF2): none, so it is a metal. Its electrons could fill whole bands, but these overlap the next by at least 1.04 eV. The density of states at the Fermi level, averaged over about 0.1 eV, is 0.11 per eV per atom."]}, "run_times": {"this_calculation": ["VASP, rev-vdW-DF2 single point, 3 runs (2 atoms, light settings): from 9 s (5×5×5 k-mesh, spin-polarised) to 17 s (1,024 k-points, spin-polarised) on 16 vCPUs (Intel Xeon), summing to 39 s.", "The learned potential PET-OMat, finite-difference Hessian to precondition DFT's relaxation, 2 runs (2 atoms): 9 s each on 4 vCPUs (AMD EPYC).", "VASP, rev-vdW-DF2 relaxation, 2 runs (2 atoms, 3 steps): 27 s (1,024 k-points) and 48 s (13×13×13 k-mesh) on 16 vCPUs (Intel Xeon).", "VASP, rev-vdW-DF2 single point with band energies (2 atoms, 1,024 k-points, bands at 96 k-points): 24 s on 16 vCPUs (Intel Xeon).", "Together these used 38 vCPU-minutes."]}}